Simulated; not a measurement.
{"formula": "In3PS3", "space_group": "Pmn2_1", "property": "orbital make-up of the electronic states", "method": {"name": "r²SCAN+rVV10, with Löwdin's projections of the states", "program": "our DFT code", "known_error": "In our tests on 61 crystals, our DFT code and VASP agreed within 0.05 eV on a centre and 1 point on a share nine times in ten, but another choice of orbitals often changes a share by 10 to 60% of itself, and typically moves a centre by 0.1 eV, or by 0.3 for an early metal's d and 0.7 for a metal's p."}, "notes": ["Our DFT code projects the states on free atoms' orbitals, made orthogonal by Löwdin's method, and our own script averages over energy, so counts and shares are approximate.", "A shell's centre is the mean energy of the middle 80% of its filled states, over all its element's atoms, and its marks are the means around their 10% and 90% points. Its count includes its share of the bonds, so a formally empty shell has one too.", "Energies are from the valence-band top, and states are counted down to −17 eV. A shell may have gaps between its marks, so its centre is a mean and needn't be a level. Weight in a distant band can pull a mark far out, and the centre too.", "The shares of the highest filled and the lowest empty state are means over any states that are degenerate with them. Those within 0.3 eV can differ, since a flatter band nearby can outweigh that state.", "The rest of the states lies in shells that aren't named, such as most elements' outer s, or in no orbital, as between the atoms.", "These states are calculated without spin–orbit coupling, which would split In 5p.", "The remaining notes are on the crystal's structure and ground state.", "The gap in r²SCAN+rVV10 is typically 20 to 30% too narrow, by our tests."], "structure": {"cell": {"a": 4.019, "b": 16.034, "c": 5.698}, "sites": [["In", "2a", 0, 0.066, 0], ["In", "2a", 0, 0.5662, 0.013], ["In", "2a", 0, 0.7998, 0.0094], ["P", "2a", 0, 0.9324, 0.764], ["S", "2a", 0, 0.2002, 0.7792], ["S", "2a", 0, 0.4331, 0.7818], ["S", "2a", 0, 0.6824, 0.7483]], "relaxed_in": "r²SCAN+rVV10", "starting_structure": "a calculated one, made by putting other elements into a structure from the Materials Project or the Crystallography Open Database and relaxing it with the learned potential PET-OMat"}, "values": {"filled_shells": {"In 5s": {"electrons_per_atom": 1.0, "centre_eV": -6.35, "lower_mark_eV": -12.3, "upper_mark_eV": -3.6}, "In 5p": {"electrons_per_atom": 1.6, "centre_eV": null, "lower_mark_eV": null, "upper_mark_eV": -1.6}, "P 3p": {"electrons_per_atom": 3.9, "centre_eV": -2.74, "lower_mark_eV": -5.8, "upper_mark_eV": -1.0}, "S 3p": {"electrons_per_atom": 4.6, "centre_eV": -2.5, "lower_mark_eV": -5.3, "upper_mark_eV": -0.8}}, "shares_within_0.3_eV_of_the_valence_band_top_percent": {"S 3p": 95, "In 5p": 3, "P 3p": 1, "the rest": 2}, "shares_within_0.3_eV_of_the_conduction_band_bottom_percent": {"In 5s": 46, "S 3p": 26, "In 5p": 5, "P 3p": 2, "the rest": 21}, "shares_of_the_highest_filled_state_percent": {"S 3p": 97, "In 5p": 1, "the rest": 1}, "shares_of_the_lowest_empty_state_percent": {"In 5s": 51, "S 3p": 23, "In 5p": 3, "the rest": 23}}, "ground_state": {"method": "r²SCAN+rVV10", "program": "our DFT code", "energy_above_hull_meV_per_atom": 59, "magnetic_order": "none"}, "notes_on_the_results": {"notes": ["Part of In 5p lies far down, among the s bands, which pull its lower mark down to −12.4 eV, and can pull its centre too, which comes out at −5.21 eV, so neither is given as a value."]}, "run_times": {"this_property": ["Our DFT code, r²SCAN+rVV10 single point with density of states (14 atoms, 90 k-points, 560-point k-mesh for the density of states): 68 s on 16 vCPUs (AMD EPYC)."]}}